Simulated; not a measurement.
{"formula": "LaCu2", "space_group": "P6/mmm", "property": "relaxed structure and formation energy", "method": {"name": "r²SCAN", "program": "dft", "known_error": "On alloys and other crystals with few anions or none in our tests, it missed measured formation enthalpies by 0.05 eV per atom and volumes by 1.5% on average."}, "notes": ["A learned potential took the relaxation's first steps, and DFT finished it. No distortion of lower symmetry was looked for, except any that an order of spins or orbitals brings, so the crystal may be unstable against one.", "The hull is built from a list of measured and predicted phases of these elements, in the same method. Most of those were relaxed by a learned potential and then loosely by DFT, which in a few left the potential's cell as it was.", "In our tests the cohesive energies of 22 transition metals missed by 0.4 eV per atom on average, and a compound carries its elements' errors in proportion.", "The states at the Fermi level are averaged over about 0.1 eV.", "The formation energy is relative to double hcp La and fcc Cu.", "Our list of phases has no other structure of this formula, so none was compared."], "structure": {"cell": {"a": 4.297, "c": 3.872}, "sites": [["La", "1a", 0, 0, 0], ["Cu", "2d", "1/3", "2/3", 0.5]], "relaxed_in": "r²SCAN", "before_relaxation": {"source": "a measured one from the Crystallography Open Database", "space_group": "P6/mmm", "cell": {"a": 4.345, "c": 3.819}, "sites": [["La", "1a", 0, 0, 0], ["Cu", "2d", "1/3", "2/3", 0.5]]}}, "values": {"formation_energy_eV_per_atom": -0.195, "energy_above_hull_meV_per_atom": 0, "cohesive_energy_eV_per_atom": 4.1, "band_gap_eV": 0.0, "states_at_fermi_level_per_eV_per_atom": 0.58, "unenhanced_sommerfeld_coefficient_mJ_per_K2_per_mol_of_atoms": 1.36, "density_g_per_cm3": 7.13, "volume_Å3_per_atom": 20.64, "magnetic_order": "none", "dimensions_of_bonding": 3, "is_polar": false, "nearest_neighbours_Å": {"Cu–Cu": 2.48, "La–Cu": 3.15}, "neighbours": {"La": "12 Cu at 3.15 Å and 2 La at 3.87 Å", "Cu": "3 Cu at 2.48 Å and 6 La at 3.15 Å"}, "lowest_mixture_of_other_formulas": [{"formula": "La2Cu3", "space_group": "Cmcm", "share_of_atoms": 0.714, "formation_energy_eV_per_atom": -0.173, "structure_is_from": "Alexandria"}, {"formula": "LaCu5", "space_group": "P6/mmm", "share_of_atoms": 0.286, "formation_energy_eV_per_atom": -0.137, "structure_is_from": "the Materials Project"}], "energy_above_that_mixture_meV_per_atom": -32}, "measured": ["Measured at an unlisted temperature: a = 4.345 Å and c = 3.819 Å (Cirafici and Palenzona, Journal of the Less-Common Metals 53, 199, 1977; COD 1524225). The relaxed volume is 0.8% smaller.", "The measured melting point is 1103 K, by differential thermal analysis (assessed by the Alloy Phase Diagram Program).", "Measured: volume 20.81 Å³/atom (diffraction).", "Measured: volume 20.76 Å³/atom (diffraction)."], "notes_on_the_results": {"notes": ["The relaxed crystal is itself among the listed phases, one from the Materials Project, and the Materials Project or the COD lists a sample in its space group.", "No lower state came from starting with parallel or opposed spins."]}, "run_times": {"relaxation_and_ground_state": ["r²SCAN single point, 10 runs: from 2 s (3 atoms, 640 k-points, light settings) to 25 s (3 atoms, 576 k-points, spin-polarised, light settings) on 4 vCPUs, summing to 1.9 min.", "r²SCAN relaxation (3 atoms, 810 k-points, 5 steps): 33 s on 4 vCPUs (Intel Xeon).", "r²SCAN relaxation (3 atoms, 4,352 k-points, 5 steps): 18 s on 16 vCPUs (AMD EPYC).", "r²SCAN single point with band energies (3 atoms, 810 k-points, bands at 263 k-points): 10 s on 4 vCPUs (Intel Xeon).", "Together these used 15 vCPU-minutes."]}}